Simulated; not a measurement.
{"film": "amorphous HfAl₂O₅", "gas": "HF", "bond": "Hf–O", "reaction": "Hf–O + HF → Hf–F + H–O", "method": "Plane-wave PAW DFT in VASP 6.6.1, at Γ, in fixed periodic cells with one molecule and no spin. The learned potential PET-MAD, with D3(BJ), proposed paths from each bond's roomiest sides, chose the bonds that DFT repeats, and chose the optimiser's steps. r²SCAN+rVV10 converged every minimum and saddle on its own forces at 400 eV, and relaxed down both sides of each saddle. Vibrations, and the energies that an outcome or a doubt quotes, are also at those settings. The other energies are single points at those structures, at 600 eV and with harder PAW datasets for most non-metals, in r²SCAN+rVV10, r²SCAN, rev-vdW-DF2 and PBE0-D3(BJ), of which the last three may prefer other structures. The top and the products were also tried as a triplet and with opposed spins, in r²SCAN+rVV10.", "cells": "The film is modelled by 6 periodic cells, with no surface, which were chosen from 8 for a low energy and a wide gap. First the learned potential PET-MAD-S 1.6 quenched them from the melt at a median of about 70 K/ps, with springs to keep hot anions from pairing. r²SCAN, in an earlier build of our DFT code, then aged each by keeping whichever of over 100 local disturbances lowered it, and r²SCAN+rVV10 relaxed it to zero stress. This record uses 3 of them, with their atoms relaxed again in VASP.", "atoms_in_a_cell": {"Al": 28, "Hf": 14, "O": 70}, "check_against_measurements": "These reactions missed our check against the literature, which is thin, and covers only H₂O and H₂ at Si–O, Ge–O, Si–Si and Si–N. With zero-point energies, r²SCAN+rVV10's lowest energies of reaction were 0.5 to 1.6 eV under four measured enthalpies, in silica, a sodium silicate and amorphous silicon, with one sign right. That mean error of 1.1 eV, or 530% of their size, misses both our first mark of 35% and the looser 0.3 eV that replaced it. Looking afterwards, we found each measured value between our lowest and typical ones, so these quickly made cells' most strained bonds are probably weaker than those that such measurements see. Only two of three measured orders were right, as H₂ came out harder to free from silicon than from its nitride. Two barriers met their mark of 25% on average, which says little: H₂'s release from silicon was 36% too high, and SiO₂'s typical barrier for H₂O matched a value that a model only extrapolates from the growth of cracks.", "known_errors": "In 14 such reactions of small molecules, all four functionals put the top too low against CCSD(T), by 0.16 to 0.23 eV on average (12 to 18%). So their agreement doesn't bound the error, and a rate may be 10³ to 10⁴ times too high at 25 °C, though tunnelling would raise the true one. Their energies of reaction were 0.03 to 0.05 eV off (4 to 8%). At 26 bonds in films, none of them a sulphide or selenide, our second DFT code agreed in r²SCAN+rVV10 to about 0.01 eV (1 to 2%). So did a 2×2×2 mesh, but for In₂O₃ and silicon's Si–Si, where it was 0.05 to 0.08 eV higher (3 to 13%). The search can miss the molecule's lowest pose near a bond, which leaves a barrier too low. The rest is by the learned potential. In a cell twice as wide, tops moved by 0.05 eV on average (3%) and products by 0.08 eV (13%), mostly down. The choice of random bonds leaves a typical value unsure by about 0.2 eV (11% of a top, and 27% of an energy of reaction), and a lowest value depends on these cells' few most strained bonds. The search is less sure in a film with a metal. In three of six such cases, twice the effort found a top or products 0.3 to 0.4 eV lower (about half the lowest values' mean size). It moved medians by up to 0.4 eV (45% of their mean size) for H₂O, and by up to 1.9 eV (160%) for HBr in Al₂O₃, so a large molecule's typical values in a dense film mean little.", "definitions": "The molecule H–Y splits across one of the film's bonds M–X, to give M–Y and X–H. Here M is Hf, X is O, and Y is the molecule's F. At a metal, Y usually ends among several cations, of which M is only one and needn't be the nearest, so a film's different bonds can give much the same products. Energies over the free gas include the strain of making room in a cell of fixed volume, which a surface would spare, and which can outweigh the bonds' own energies in a dense film or for a large molecule. The molecule reacts alone, inside the film. A second molecule, a surface, a charge or a radical can lower the barrier greatly. Other reactions, as where H goes to an atom that isn't bonded to M, weren't searched, and may be easier or end lower. These products too may lie lower once they have moved further apart. The top is the path's highest saddle, and the barrier counts from the lowest minimum found before it, which is usually the intact molecule near the bond or bound to M. Its way through the film to that minimum isn't included, and may be the slower step. The potential also proposed other forms of the molecule and of the products near the path's two ends, and the ways between those and the path weren't followed. The energy of reaction is that of the products' lowest form found. Where the film relaxed lower once the gas was taken away, energies count from that. Rates are for one bond, by harmonic transition-state theory, with no tunnelling or back reaction. Only the molecule, M, X and X's own H vibrate, none more softly than 60 cm⁻¹. A prefactor goes with the barrier as given, and so holds the zero-point term. The rate at 1 bar is the rate once there times the chance that a molecule is there, in equilibrium with an ideal gas, and free energies have each gas at 1 bar. The film needn't last at these temperatures.", "search": "The cells have 273 such bonds. The potential searched 24 at random, and 24 more whose tops or products were their cell's lowest in a quicker look at the rest. At the random ones it found the molecule falling apart once it was put there at 9, products that didn't last at 9 and the molecule splitting at another bond first at 6. Those counts aren't DFT's.", "summary_eV": {"the lowest top over the free gas": {"note": "Of the 6 bonds studied, the molecule falls apart from a start with the bond already open at 2, splits at another bond first at 1 and falls apart with no barrier once it's put there at 3. The lowest start from which it falls apart lies about 0.1 eV under the free gas, in r²SCAN+rVV10. By the potential, the molecule splits at another bond first at 6 of 24 random bonds, so it may have easier ways to react."}, "the barrier at the bond with the lowest top": {"note": "Of the 6 bonds studied, the molecule falls apart from a start with the bond already open at 2, splits at another bond first at 1 and falls apart with no barrier once it's put there at 3. By the potential, the molecule splits at another bond first at 6 of 24 random bonds, so it may have easier ways to react."}, "the lowest energy of reaction": {"r²SCAN+rVV10": -1.45, "r²SCAN": -1.25, "rev-vdW-DF2": -1.03, "PBE0-D3(BJ)": -1.33, "note": "M and X stay bonded."}, "a typical top over the free gas": {"note": "Of the 3 typical bonds studied, the molecule falls apart from a start with the bond already open at 2 and falls apart with no barrier once it's put there at 1."}, "a typical barrier": {"note": "None is given at a metal, where it would mostly measure dragging a bound molecule from another cation to a crowded bond."}, "a typical energy of reaction": {"r²SCAN+rVV10": -0.38, "r²SCAN": -0.17, "rev-vdW-DF2": 0.0, "PBE0-D3(BJ)": -0.24, "note": "It's over 3 bonds. The potential found a path of this reaction's own at only 9 of 24 random bonds."}}, "methods_agree_on": {"the sign of the lowest energy of reaction": true, "the sign of a typical energy of reaction": true, "the order of their energies of reaction": false}, "bonds": [{"cell": 1, "atoms_M_and_X": [33, 77], "chosen_for": "being typical", "outcome": "With the bond already open, the molecule falls apart. It was let go from a structure that the potential had relaxed with the molecule held together, which is no minimum, and which r²SCAN+rVV10 at 400 eV puts about 1.2 eV over the free gas. ", "over_the_free_gas_and_the_bare_film_eV": {"products": {"r²SCAN+rVV10": 0.12, "r²SCAN": 0.31, "rev-vdW-DF2": 0.44, "PBE0-D3(BJ)": 0.2}}, "r²SCAN+rVV10": {"zero-point_energies_to_add_eV": {"products": 0.13}, "bare_film": {"M's_neighbours_Å": "O 1.93, O 1.99, O 2.11, O 2.16, O 2.23", "X's_neighbours_Å": "Al 1.77, Hf 2.15, Hf 2.23", "angles_at_X_from_M_degrees": [100, 140], "distances_Å": {"M–X": 2.23}, "Bader_charges": {"M": 2.63, "X": -1.48}, "gap_at_Γ_eV": {"r²SCAN+rVV10": 4.63, "PBE0-D3(BJ)": 6.57}}, "products": {"distances_Å": {"M–X": 3.56, "M–Y": 1.96, "Y–H": 1.43, "X–H": 1.0}, "Bader_charges": {"M": 2.62, "X": -1.48, "Y": -0.75, "H": 0.69}, "Y's_neighbours_Å": "Hf 1.96", "other_bonds_changed": {"made": {"Hf(M)–O": 1}, "parted": {"Hf(M)–O": 1}}, "gap_at_Γ_eV": {"r²SCAN+rVV10": 4.6, "PBE0-D3(BJ)": 6.54}}, "atoms_about_M_in_the_products_Å": "Hf(M) 0.00 0.00 0.00; O -1.71 -0.13 0.90; F(Y) -0.20 -1.95 0.02; O 1.40 0.12 1.42; O 0.64 -0.46 -1.90; O 0.53 2.08 0.08; H(H) -0.24 -2.39 1.38; O(X) -0.23 -2.66 2.34; O 1.98 -2.82 1.04; O -2.95 -2.91 -0.51; O -0.37 -4.19 -0.70; O 1.35 -0.88 4.14; Hf 1.79 -2.66 3.13; Al -1.72 -2.94 3.26; O -3.18 -2.78 2.28; Hf 1.34 -4.68 0.53; O -1.60 -2.00 4.67; O 1.92 -4.69 2.62; O -1.64 -4.68 3.45; O 0.50 -3.68 4.78", "rates": {"25 °C": {"free_energy_of_reaction_eV": 0.67}, "400 °C": {"free_energy_of_reaction_eV": 1.26}, "900 °C": {"free_energy_of_reaction_eV": 2.04}}}}, {"cell": 1, "atoms_M_and_X": [40, 96], "chosen_for": "low products", "outcome": "By the potential, the molecule splits at another bond first, so only these products are given, as DFT relaxed them from the potential's. M and X stay bonded in the products.", "over_the_free_gas_and_the_bare_film_eV": {"products": {"r²SCAN+rVV10": -1.45, "r²SCAN": -1.25, "rev-vdW-DF2": -1.03, "PBE0-D3(BJ)": -1.33}}, "r²SCAN+rVV10": {"zero-point_energies_to_add_eV": {"products": 0.11}, "bare_film": {"M's_neighbours_Å": "O 2.04, O 2.07, O 2.16, O 2.16, O 2.16, O 2.22, O 2.36", "X's_neighbours_Å": "Al 1.79, Al 1.81, Hf 2.07", "angles_at_X_from_M_degrees": [103, 104], "distances_Å": {"M–X": 2.07}, "Bader_charges": {"M": 2.62, "X": -1.53}, "gap_at_Γ_eV": {"r²SCAN+rVV10": 4.63, "PBE0-D3(BJ)": 6.57}}, "products": {"distances_Å": {"M–X": 2.1, "M–Y": 1.96, "Y–H": 3.2, "X–H": 0.99}, "Bader_charges": {"M": 2.67, "X": -1.44, "Y": -0.74, "H": 0.66}, "Y's_neighbours_Å": "Hf 1.96", "other_bonds_changed": {"made": {"Al–O": 1}, "parted": {"Al–O": 6, "Al–O(X)": 1}}, "gap_at_Γ_eV": {"r²SCAN+rVV10": 4.49, "PBE0-D3(BJ)": 6.43}}, "atoms_about_M_in_the_products_Å": "Hf(M) 0.00 0.00 0.00; F(Y) -1.15 1.57 0.29; O 1.70 0.82 0.85; O(X) -1.01 0.26 -1.83; O -1.25 -1.74 -0.26; O -0.59 0.06 2.17; O 1.14 -1.62 1.10; O 1.11 1.53 -1.51; O 2.10 -0.98 -1.40; H(H) -1.68 -0.37 -2.20; Al -0.31 1.65 -2.70; Al -3.06 -1.62 -0.45; O 0.50 3.39 0.88; O 0.65 0.44 -3.79; O -0.64 3.29 -2.00; O -3.24 0.99 2.06; O -2.74 -1.55 -2.51; Al -0.67 4.00 -0.38; O -4.22 -0.39 -0.93; O -2.38 3.98 0.00; O -1.54 2.18 -3.92; O -0.96 -2.72 -3.92; O -1.58 -0.47 -4.93; Al -4.44 -0.65 -2.72; Al -2.54 -1.84 -4.31", "rates": {"25 °C": {"free_energy_of_reaction_eV": -0.93}, "400 °C": {"free_energy_of_reaction_eV": -0.37}, "900 °C": {"free_energy_of_reaction_eV": 0.37}}}}, {"cell": 2, "atoms_M_and_X": [38, 109], "chosen_for": "a low top", "outcome": "Once put beside the bond, the molecule falls apart with no barrier. It was let go from a structure that the potential had relaxed with the molecule held together, which is no minimum, and which r²SCAN+rVV10 at 400 eV puts about 0.1 eV under the free gas. M and X stay bonded in the products.", "over_the_free_gas_and_the_bare_film_eV": {"products": {"r²SCAN+rVV10": -0.68, "r²SCAN": -0.47, "rev-vdW-DF2": -0.4, "PBE0-D3(BJ)": -0.52}}, "r²SCAN+rVV10": {"zero-point_energies_to_add_eV": {"products": 0.11}, "bare_film": {"M's_neighbours_Å": "O 1.96, O 2.02, O 2.12, O 2.13, O 2.13, O 2.39", "X's_neighbours_Å": "Al 1.74, Al 1.83, Hf 2.12", "angles_at_X_from_M_degrees": [100, 106], "distances_Å": {"M–X": 2.12}, "Bader_charges": {"M": 2.61, "X": -1.55}, "gap_at_Γ_eV": {"r²SCAN+rVV10": 4.72, "PBE0-D3(BJ)": 6.58}}, "products": {"distances_Å": {"M–X": 2.5, "M–Y": 2.04, "Y–H": 1.68, "X–H": 0.99}, "Bader_charges": {"M": 2.65, "X": -1.5, "Y": -0.78, "H": 0.66}, "Y's_neighbours_Å": "Hf 2.04", "gap_at_Γ_eV": {"r²SCAN+rVV10": 4.64, "PBE0-D3(BJ)": 6.52}}, "atoms_about_M_in_the_products_Å": "Hf(M) 0.00 0.00 0.00; O -0.91 -1.62 0.61; F(Y) 0.21 0.74 1.90; O -1.82 0.59 -0.79; O 0.47 -0.17 -2.01; O 0.17 2.17 -0.27; O 2.25 0.48 -0.19; O(X) 1.48 -1.32 1.53; H(H) 1.12 -0.65 2.17; Al -1.50 2.34 -0.69; O -2.40 0.21 1.93; Al 0.22 -2.75 1.59; Al 3.04 -0.68 0.91; O -0.93 -1.54 3.29; O 1.98 2.67 1.95; O 1.13 -3.75 0.38; Hf -1.77 0.27 3.94; O 3.62 0.04 2.43; O 3.96 -2.05 0.39; O -0.32 1.80 4.10; Hf 0.34 3.38 3.11; O 1.02 -3.32 3.19; O 1.85 -1.06 4.64; Al 3.42 -0.96 3.90", "rates": {"25 °C": {"free_energy_of_reaction_eV": -0.16}, "400 °C": {"free_energy_of_reaction_eV": 0.42}, "900 °C": {"free_energy_of_reaction_eV": 1.17}}}}, {"cell": 3, "atoms_M_and_X": [29, 90], "chosen_for": "being typical", "outcome": "With the bond already open, the molecule falls apart. It was let go from a structure that the potential had relaxed with the molecule held together, which is no minimum, and which r²SCAN+rVV10 at 400 eV puts about 1.9 eV over the free gas. The products' lowest form is 0.47 eV under the path's own end. M and X are still bonded at the path's end, so any barrier to their parting isn't included.", "over_the_free_gas_and_the_bare_film_eV": {"products": {"r²SCAN+rVV10": -0.49, "r²SCAN": -0.26, "rev-vdW-DF2": -0.1, "PBE0-D3(BJ)": -0.32}}, "r²SCAN+rVV10": {"zero-point_energies_to_add_eV": {"products": 0.14}, "bare_film": {"M's_neighbours_Å": "O 1.99, O 2.05, O 2.09, O 2.12, O 2.19, O 2.30, O 2.42, O 2.70", "X's_neighbours_Å": "Hf 2.06, Hf 2.07, Hf 2.12", "angles_at_X_from_M_degrees": [90, 95], "distances_Å": {"M–X": 2.12}, "Bader_charges": {"M": 2.58, "X": -1.3}, "gap_at_Γ_eV": {"r²SCAN+rVV10": 4.47, "PBE0-D3(BJ)": 6.43}}, "products": {"distances_Å": {"M–X": 3.11, "M–Y": 2.05, "Y–H": 3.2, "X–H": 0.98}, "Bader_charges": {"M": 2.61, "X": -1.32, "Y": -0.75, "H": 0.65}, "Y's_neighbours_Å": "Hf 2.05, Hf 2.06", "other_bonds_changed": {"made": {"Hf–O(X)": 1, "Hf–F(Y)": 1}}, "gap_at_Γ_eV": {"r²SCAN+rVV10": 4.31, "PBE0-D3(BJ)": 6.25}}, "atoms_about_M_in_the_products_Å": "Hf(M) 0.00 0.00 0.00; O 0.24 0.79 -1.77; F(Y) -1.60 0.36 1.24; O 0.44 -2.02 0.13; O 0.29 1.99 0.52; O 2.20 -0.26 0.04; O 0.75 -0.02 2.09; O -1.63 -1.19 -1.00; Al 2.10 -1.80 -0.94; O -2.49 1.33 -0.88; O 0.89 -1.70 -2.28; O(X) -1.80 -1.89 1.68; Hf 0.20 -2.05 2.38; Hf -3.10 -0.66 0.26; Hf 0.05 2.13 2.62; H(H) -1.96 -2.82 1.42; O -2.09 2.29 2.43; O -1.87 -3.85 -0.53; O -0.20 -3.96 1.76; O -1.80 0.02 4.14; O -3.93 -0.84 2.21; O -4.13 -2.43 0.26; O -1.05 -2.80 3.94; Hf -2.89 -1.74 3.74; Al -3.56 -3.63 -0.83; O -3.59 -3.40 2.89", "rates": {"25 °C": {"free_energy_of_reaction_eV": 0.09}, "400 °C": {"free_energy_of_reaction_eV": 0.71}, "900 °C": {"free_energy_of_reaction_eV": 1.51}}}}, {"cell": 3, "atoms_M_and_X": [31, 68], "chosen_for": "a low top", "outcome": "Once put beside the bond, the molecule falls apart with no barrier. It was let go from a structure that the potential had relaxed with the molecule held together, which is no minimum, and which r²SCAN+rVV10 at 400 eV puts about 0.0 eV under the free gas. M and X stay bonded in the products.", "over_the_free_gas_and_the_bare_film_eV": {"products": {"r²SCAN+rVV10": -0.24, "r²SCAN": -0.03, "rev-vdW-DF2": 0.13, "PBE0-D3(BJ)": -0.12}}, "r²SCAN+rVV10": {"zero-point_energies_to_add_eV": {"products": 0.12}, "bare_film": {"M's_neighbours_Å": "O 2.01, O 2.06, O 2.07, O 2.09, O 2.15, O 2.23", "X's_neighbours_Å": "Al 1.80, Al 1.82, Hf 2.01", "angles_at_X_from_M_degrees": [107, 136], "distances_Å": {"M–X": 2.01}, "Bader_charges": {"M": 2.62, "X": -1.51}, "gap_at_Γ_eV": {"r²SCAN+rVV10": 4.47, "PBE0-D3(BJ)": 6.43}}, "products": {"distances_Å": {"M–X": 2.22, "M–Y": 2.08, "Y–H": 1.54, "X–H": 1.01}, "Bader_charges": {"M": 2.67, "X": -1.5, "Y": -0.78, "H": 0.68}, "Y's_neighbours_Å": "Hf 2.08", "other_bonds_changed": {"parted": {"Al–O": 1}}, "gap_at_Γ_eV": {"r²SCAN+rVV10": 4.48, "PBE0-D3(BJ)": 6.45}}, "atoms_about_M_in_the_products_Å": "Hf(M) 0.00 0.00 0.00; O -0.23 0.16 1.98; F(Y) -0.80 -1.91 0.09; O -2.05 0.51 -0.06; O 1.55 -1.28 0.70; O 1.80 -0.02 -1.16; O 0.53 2.05 -0.62; O(X) -0.98 -0.67 -1.87; H(H) -1.09 -1.54 -1.38; Al -2.66 0.12 -1.71; O -2.49 -1.34 1.99; O 0.67 -2.37 -2.46; Al -0.18 -1.14 -3.46; O 0.29 -3.45 2.09; O -0.83 0.52 -4.01; O 1.22 -3.93 -0.56; O -3.16 -0.96 -3.02; O -1.69 -3.88 -1.64; Al 0.08 -4.07 -2.06; O -1.28 -2.08 -4.46", "rates": {"25 °C": {"free_energy_of_reaction_eV": 0.29}, "400 °C": {"free_energy_of_reaction_eV": 0.89}, "900 °C": {"free_energy_of_reaction_eV": 1.66}}}}, {"cell": 3, "atoms_M_and_X": [41, 79], "chosen_for": "being typical", "outcome": "Once put beside the bond, the molecule falls apart with no barrier. It was let go from a structure that the potential had relaxed with the molecule held together, which is no minimum, and which r²SCAN+rVV10 at 400 eV puts about 1.3 eV over the free gas.", "over_the_free_gas_and_the_bare_film_eV": {"products": {"r²SCAN+rVV10": -0.76, "r²SCAN": -0.55, "rev-vdW-DF2": -0.35, "PBE0-D3(BJ)": -0.61}}, "r²SCAN+rVV10": {"zero-point_energies_to_add_eV": {"products": 0.13}, "bare_film": {"M's_neighbours_Å": "O 2.03, O 2.04, O 2.08, O 2.16, O 2.23, O 2.29, O 2.29", "X's_neighbours_Å": "Hf 1.98, Hf 2.17, Hf 2.29", "angles_at_X_from_M_degrees": [94, 103], "distances_Å": {"M–X": 2.29}, "Bader_charges": {"M": 2.65, "X": -1.29}, "gap_at_Γ_eV": {"r²SCAN+rVV10": 4.47, "PBE0-D3(BJ)": 6.43}}, "products": {"distances_Å": {"M–X": 3.31, "M–Y": 2.33, "Y–H": 3.33, "X–H": 0.98}, "Bader_charges": {"M": 2.65, "X": -1.32, "Y": -0.84, "H": 0.62}, "Y's_neighbours_Å": "Al 1.81, Hf 2.20, Hf 2.33", "other_bonds_changed": {"made": {"Al–F(Y)": 1, "Hf–F(Y)": 1}, "parted": {"Al–O": 1}}, "gap_at_Γ_eV": {"r²SCAN+rVV10": 4.54, "PBE0-D3(BJ)": 6.51}}, "atoms_about_M_in_the_products_Å": "Hf(M) 0.00 0.00 0.00; O -1.20 1.42 -0.76; O 1.97 -0.42 0.27; O 0.38 1.34 1.56; O -1.30 -1.64 -0.30; O 1.11 0.98 -1.62; O -0.37 -1.11 1.92; F(Y) -0.47 -0.72 -2.17; O(X) 1.42 -2.27 -1.95; Al 0.52 0.33 -3.26; O 0.75 -3.31 0.35; Hf -0.62 -2.89 -1.81; Hf 2.71 -2.26 -0.09; O -0.59 1.75 -3.39; O 3.71 -1.02 -1.63; H(H) 1.87 -3.08 -2.25; O 0.11 -1.01 -4.45; O -1.98 -2.56 -3.25; O 0.49 -4.71 -1.89; Al 4.38 -2.20 -2.75; O 3.75 -3.79 -1.79; O 0.44 -3.89 -4.09; Hf 1.56 -2.42 -4.97; O 3.34 -2.98 -4.05; Al 1.04 -5.61 -3.36; Al 3.89 -4.73 -3.34", "rates": {"25 °C": {"free_energy_of_reaction_eV": -0.21}, "400 °C": {"free_energy_of_reaction_eV": 0.39}, "900 °C": {"free_energy_of_reaction_eV": 1.16}}}}], "run_times": ["r²SCAN+rVV10 relaxation of the film alone, in VASP, 3 runs (112 atoms): 220 to 332 s each on 16 vCPUs (AMD EPYC).", "a search for the reaction's paths with the learned potential PET-MAD and D3(BJ), 3 runs (114 atoms): 8,432 to 9,828 s each on 8 vCPUs (AMD EPYC).", "r²SCAN+rVV10 search for the saddle and its two sides, in VASP, with the learned potential PET-MAD choosing the steps, 5 runs (114 atoms): 414 to 1,327 s each on 16 vCPUs (AMD EPYC, Intel Xeon).", "r²SCAN+rVV10 relaxation of the products, in VASP, with the learned potential PET-MAD choosing the steps, 6 runs (114 atoms): 159 to 321 s each on 16 vCPUs (AMD EPYC, Intel Xeon).", "single points in r²SCAN+rVV10, then rev-vdW-DF2, then r²SCAN, then PBE0-D3(BJ), in VASP, 10 runs (2 to 114 atoms): 238 to 2,660 s each on 16 vCPUs (AMD EPYC, Intel Xeon).", "r²SCAN+rVV10 vibrations of the reacting atoms, by finite differences, in VASP, 12 runs (112 to 114 atoms): 550 to 1,512 s each on 16 vCPUs (AMD EPYC, Intel Xeon).", "r²SCAN+rVV10 single points with no spin, opposed spins and as a triplet, in VASP, 6 runs (114 atoms): 534 to 2,115 s each on 16 vCPUs (AMD EPYC, Intel Xeon).", "r²SCAN+rVV10 relaxation of the film once the gas is taken out, in VASP, with the learned potential PET-MAD choosing the steps, 6 runs (112 atoms): 304 to 1,420 s each on 16 vCPUs (AMD EPYC, Intel Xeon).", "r²SCAN+rVV10 relaxation and vibrations of the free gas, in VASP (2 atoms): 341 s on 16 vCPUs (Intel Xeon)."]}